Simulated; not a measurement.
{"formula": "NdCuSi", "space_group": "P6_3/mmc", "property": "band gap", "method": {"name": "HSE06, without phonons or spin–orbit coupling", "program": "our DFT code", "known_error": "In our tests HSE06 closed several narrow gaps, of up to 0.3 eV, and an optical one of 0.75 eV. A zero can also be false where the real crystal has a lower symmetry."}, "notes": ["The remaining notes are on the crystal's structure and ground state.", "Nd is calculated as trivalent, with its 4f electrons held in the core, so their moment and levels are left out. Its PAW file is pslibrary's, regenerated with an added f projector that was set by agreement with VASP."], "caution": "The crystal's structure or ground state is in some doubt; see the notes after the results.", "values": {"band_gap_eV": 0.0}, "structure": {"cell": {"a": 4.162, "c": 8.121}, "sites": [["Nd", "2a", 0, 0, 0], ["Cu", "2c", "1/3", "2/3", 0.25], ["Si", "2d", "1/3", "2/3", 0.75]], "relaxed_in": "r²SCAN", "starting_structure": "a measured one from the Crystallography Open Database"}, "ground_state": {"method": "r²SCAN", "program": "our DFT code", "energy_above_hull_meV_per_atom": 0, "band_gap_eV": 0.0, "magnetic_order_without_4f_moments": "none"}, "notes_on_the_results": {"notes": ["The remaining notes are on the crystal's structure and ground state.", "Learned potentials relaxed some other structures of this formula and put them higher, and DFT didn't calculate them, so one may still be lower."]}, "run_times": {"this_property": ["Our DFT code, HSE06 single point with band energies (6 atoms, 196 k-points, bands at 3 k-points): 1.9 min on 16 vCPUs (Intel Xeon)."]}}